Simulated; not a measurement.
{"formula": "Rb2FeGeF6", "space_group": "Immm", "property": "Bader charges", "method": {"name": "r²SCAN+U (U = 2.5 eV on Fe), with Bader's analysis of the density", "program": "our DFT code", "known_error": "In our tests on over 100 crystals, our DFT code's and VASP's mean charges of an element differed by 0.01 e in the median, and by about 0.3 e at most, in perchlorates, where our DFT code's match a calculation with all the electrons."}, "notes": ["A Bader charge is not an oxidation state: in a salt it's usually smaller, and in an alloy it also counts how the atoms share the space.", "Our own script averages the atoms' charges, and gives any maximum of the density on a bond between two like atoms of a non-metal or metalloid to those atoms.", "The remaining notes are on the crystal's structure and ground state.", "In our tests on five chlorides and bromides, the gap in r²SCAN with a U was up to 1.5 eV too narrow. We have tested no fluoride, whose gap may be several eV too narrow.", "r²SCAN+U can choose the wrong magnetic order, or give one to a crystal that really has none.", "With a U, an order of the d orbitals can distort a crystal far more than it really does."], "values": {"mean_charges_e": {"Rb": 0.91, "Fe": 1.59, "Ge": 1.55, "F": -0.82}, "mean_basin_volumes_Å3": {"Rb": 24.0, "Fe": 9.4, "Ge": 13.4, "F": 14.7}}, "structure": {"cell": {"a": 6.015, "b": 6.119, "c": 8.643}, "sites": [["Rb", "4i", 0, 0, 0.248], ["Fe", "2b", 0, 0.5, 0.5], ["Ge", "2d", 0.5, 0, 0.5], ["F", "4j", 0.5, 0, 0.2445], ["F", "8n", 0.2624, 0.2426, 0]], "relaxed_in": "r²SCAN+U (U = 2.5 eV on Fe)", "starting_structure": "a calculated one from the Alexandria database"}, "ground_state": {"method": "r²SCAN+U", "program": "our DFT code", "energy_above_hull_meV_per_atom": 146, "magnetic_order": "antiferromagnetic"}, "notes_on_the_results": {"notes": ["The remaining notes are on the crystal's structure and ground state.", "The crystal's relaxation began in space group Fm-3m with 10 atoms in the primitive cell, and didn't keep that symmetry."]}, "run_times": {"this_property": ["Our DFT code, r²SCAN+U single point with Bader charges (20 atoms, 108 k-points, spin-polarised): 30 s on 16 vCPUs (Intel Xeon)."]}}